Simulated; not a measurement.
{"material": "amorphous SiO₂/largely crystalline HfO₂ with an oxide layer of 75% P and 25% Nb", "family": "dipole layers between amorphous silica and largely crystalline hafnia", "design": {"dopant": "Nb", "codopant": "P", "share": 75}, "added_cations_1e14_per_cm2": {"Nb": 1.81, "P": 5.44}, "method": "Learned potentials made this structure. NEP89 quenched the two films, and PET-MAD relaxed them, and then, with every mass set to 25 u, melted the middle of the stack at 5000 K, held it at 3200 K for 4.5 ps, cooled it to 1400 K in 9 ps and then to 100 K, and relaxed it. r²SCAN at 500 eV (PAW, Γ point, dipole correction) then relaxed it for up to 12 steps, towards 0.12 eV/Å. Atoms tagged 0 stayed where the potentials put them, and those tagged 2 moved as one body. The undoped stacks' and crystalline oxides' values were calculated beforehand in the DFT code, with the same PAW files. A threshold shift is the vacuum step of a blank, which is the same stack with a layer of HfO₂, less this stack's. Each film's order is measured by the strongest Bragg peak of its outermost 12 cations, which is 1 in a perfect crystal. With only that many atoms, even a glass has a sizeable peak by chance. They are mostly atoms that are held during the melt, so either film can be less ordered nearer the layer. A cell counts only if a chain of bonds to oxygen joins the silica to the hafnia. By our own rule, a bond is within 1.25 times the sum of two covalent radii, or 3.1 Å for Ag, Cd, Hg, Tl, Pb, Bi and Po. This test wasn't applied to the blank's cells, or to those of the check against measurements. In trials with P alone, no chain of bonds joined the silica to the hafnia in 3 of 16 cells. The shift of such a cell is that of two separate faces with the oxide between them, and not of a bonded gate stack.", "check_against_measurements": "This method missed its check: for six elements, differences between mean shifts were 0.32 V off, where 0.25 was allowed and predicting no change gives 0.44. That supports a large change's direction, and not its size. The other quantities are unchecked. No measured shift was compared for Nb. No measured shift was compared for P.", "limits": "There is no silicon channel, gate metal or fixed charge, and the layer was put at the interface by hand. The potentials have no explicit long-range electrostatics. PET-MAD's energies favour large dipoles more than r²SCAN's do, so it probably exaggerates differences between layers. The slab's free faces can set its gap. The melt's height is fixed by an assumed volume for each oxide, which the added thickness mostly repeats.", "zero_of_the_shifts": "The blank only adds HfO₂ to HfO₂, which should shift nothing, yet its vacuum step lies 0.26 ± 0.05 V from that of the stack with no layer, for an unknown cause. So the zero of these shifts is unsure by about that much, and those from the blank were mostly more negative than the measured ones.", "threshold_shift_of_all_cells_V": {"mean": -0.595, "standard_error": 0.086, "cells": 114, "mean_from_the_stack_with_no_layer": -0.318}, "r2SCAN": {"vacuum_step_hafnia_less_silica_eV": -1.337, "slab_gap_eV": 3.515, "highest_filled_state_shares": {"O": 0.94, "Si": 0.0, "Hf": 0.06, "P": 0.0, "Nb": 0.0}, "lowest_empty_state_shares": {"O": 0.36, "Si": 0.01, "Hf": 0.0, "P": 0.02, "Nb": 0.62}, "threshold_shift_V": -0.568, "largest_force_left_eV_per_angstrom": 0.079, "dopants": {"Nb": {"effective_coordination_number": 3.9, "oxygen_bond_angstrom": 1.866, "share_of_its_oxygens_on_Si": 0.22, "share_of_its_oxygens_on_Hf": 0.33}, "P": {"effective_coordination_number": 3.89, "oxygen_bond_angstrom": 1.534, "share_of_its_oxygens_on_Si": 0.09, "share_of_its_oxygens_on_Hf": 0.64}}, "strongest_Bragg_peak_of_the_outermost": {"Hf": 1.0, "Si": 0.59}, "fewest_bonds_to_cut_to_part_the_films": 4, "Si_O_Si_bridges": 46, "oxygens_on_one_Si": 4, "O_O_bonds": 0}, "structure_from_the_learned_potentials": {"cell_angstrom": [10.5, 10.5, 30.0], "elements": "O O O O O Si O Si O O O O Si O Si O Si O Si O O O O Si O Si Si Si O Si O O O Si O Si Si O Si Si O O Si O O Si O Si O O O O O O O Si Si O O O O Si O O O O O O Si O O Si O Hf O O O O Hf Hf O O Hf O O Hf O O Hf O Hf O O O O O Hf O Hf O O O O O O O Hf O O O Hf Hf Hf O O Hf O Hf Hf O O O Hf Hf Hf O O O O O O Hf Hf Hf O O Hf O O O O O O Hf O P O O O O O P O O O O O O P P O P O O O O Nb O Nb P O O", "tags": "0001011101010110011000000001011011100000001011011100110001011111101111011222212112112211212122221211222212212112211212122211112221121112111112121111111111111111111111111111", "positions_angstrom": [[1.98, 3.914, 7.883], [7.871, 2.614, 8.001], [5.545, 5.747, 6.505], [5.075, 7.999, 10.288], [4.013, 0.08, 5.924], [2.094, 2.174, 11.268], [3.459, 5.248, 10.258], [0.708, 4.396, 12.641], [9.98, 6.447, 5.123], [8.374, 2.389, 13.218], [4.756, 4.007, 8.272], [7.352, 0.431, 11.993], [0.583, 4.335, 8.612], [7.166, 9.516, 9.787], [3.702, 8.38, 11.041], [0.914, 9.46, 8.862], [7.845, 2.907, 6.386], [0.899, 3.245, 11.505], [2.097, 10.437, 9.474], [8.814, 4.104, 5.864], [8.344, 1.584, 5.55], [6.611, 7.559, 8.182], [1.002, 4.284, 5.469], [5.262, 9.753, 6.541], [1.362, 9.98, 6.348], [8.335, 0.04, 6.072], [10.143, 5.045, 5.963], [2.996, 3.198, 13.854], [5.351, 8.254, 5.917], [5.534, 3.644, 12.424], [1.526, 3.925, 13.945], [2.798, 0.661, 8.176], [9.612, 4.644, 12.743], [8.172, 10.27, 10.792], [5.768, 2.166, 13.056], [9.176, 7.733, 5.761], [5.084, 4.227, 6.703], [10.095, 8.07, 7.058], [2.203, 3.553, 6.295], [0.196, 9.522, 7.414], [6.27, 3.27, 6.135], [4.989, 9.603, 8.128], [7.129, 1.325, 13.305], [9.394, 0.018, 7.328], [8.89, 0.941, 9.926], [4.184, 3.879, 9.784], [2.123, 1.965, 5.99], [2.076, 5.94, 10.707], [9.189, 9.157, 11.518], [5.405, 3.623, 10.807], [6.756, 10.362, 6.412], [8.835, 9.25, 5.144], [2.41, 7.505, 10.634], [6.206, 9.097, 13.228], [10.26, 2.956, 8.785], [2.582, 0.539, 6.577], [6.294, 7.138, 6.634], [3.258, 9.811, 10.442], [7.734, 7.048, 5.954], [4.172, 4.156, 13.165], [8.412, 3.381, 10.66], [8.355, 3.718, 12.273], [6.94, 4.474, 12.607], [1.492, 5.743, 12.201], [1.382, 0.919, 10.551], [10.331, 5.324, 7.566], [3.14, 2.688, 10.138], [0.874, 5.36, 9.807], [8.81, 2.462, 9.355], [6.926, 0.567, 14.762], [3.7, 4.014, 5.886], [5.952, 8.702, 9.12], [10.125, 8.566, 16.344], [1.788, 7.396, 23.349], [5.286, 0.712, 24.877], [0.038, 1.026, 23.051], [5.285, 3.52, 24.815], [1.956, 5.029, 20.437], [8.789, 2.145, 23.344], [5.273, 1.254, 19.146], [1.524, 10.103, 20.735], [1.786, 0.713, 24.872], [3.552, 3.855, 20.792], [0.651, 8.09, 14.179], [5.289, 8.773, 24.823], [5.289, 7.397, 23.354], [3.034, 8.192, 18.869], [1.812, 7.564, 21.143], [3.539, 10.061, 24.449], [1.933, 7.502, 16.449], [0.04, 10.063, 24.447], [9.222, 3.817, 17.247], [3.537, 1.027, 23.057], [8.788, 5.96, 24.874], [5.283, 5.959, 24.877], [7.042, 8.805, 22.872], [1.979, 1.071, 19.443], [0.038, 6.279, 23.055], [9.559, 9.651, 18.01], [5.299, 8.077, 21.066], [1.786, 5.959, 24.87], [3.537, 6.28, 23.054], [1.784, 3.52, 24.81], [7.037, 6.28, 23.062], [1.828, 9.768, 15.75], [3.531, 3.549, 22.86], [0.035, 4.809, 24.439], [3.819, 0.326, 20.283], [0.037, 8.8, 22.869], [8.646, 4.858, 20.477], [10.206, 3.749, 20.812], [3.534, 4.81, 24.441], [5.286, 2.145, 23.348], [8.798, 2.438, 21.267], [5.235, 4.912, 20.704], [7.039, 10.063, 24.453], [5.277, 2.368, 21.103], [1.786, 2.144, 23.341], [7.172, 8.84, 20.657], [1.791, 8.771, 24.818], [8.786, 3.521, 24.813], [0.033, 3.551, 22.856], [1.734, 6.56, 19.074], [7.165, 4.123, 17.233], [10.488, 8.757, 20.795], [3.473, 2.777, 18.909], [7.036, 3.554, 22.862], [7.038, 1.03, 23.063], [8.789, 8.772, 24.826], [7.249, 5.309, 15.395], [2.99, 5.401, 17.831], [7.036, 4.81, 24.446], [6.92, 3.817, 20.755], [3.425, 8.939, 20.738], [8.766, 7.682, 21.305], [8.792, 0.714, 24.874], [3.441, 9.084, 16.981], [1.845, 2.388, 21.14], [6.71, 2.984, 18.9], [9.039, 9.875, 19.985], [0.191, 7.962, 18.978], [3.546, 8.803, 22.867], [3.439, 0.324, 17.902], [8.789, 7.399, 23.354], [3.941, 8.153, 12.676], [5.047, 8.409, 13.796], [6.737, 6.04, 17.974], [1.268, 3.476, 16.894], [8.324, 0.316, 16.869], [5.656, 6.902, 14.261], [5.901, 0.781, 17.127], [0.128, 3.876, 17.813], [7.225, 7.703, 16.128], [6.468, 0.018, 19.968], [9.186, 10.056, 14.132], [7.347, 2.523, 16.06], [0.259, 2.884, 19.038], [0.575, 0.282, 18.262], [6.618, 7.506, 17.623], [1.009, 8.481, 15.69], [3.36, 2.887, 15.378], [7.123, 1.033, 16.249], [8.185, 7.17, 13.938], [2.795, 1.985, 12.737], [5.239, 8.088, 17.554], [5.154, 3.991, 16.966], [3.364, 3.751, 17.155], [4.353, 8.883, 15.051], [9.429, 8.599, 13.345], [7.08, 6.702, 14.9], [0.276, 5.298, 18.371], [7.544, 8.309, 18.543]]}, "structure_after_r2SCAN": {"cell_angstrom": [10.5, 10.5, 30.0], "elements": "O O O O O Si O Si O O O O Si O Si O Si O Si O O O O Si O Si Si Si O Si O O O Si O Si Si O Si Si O O Si O O Si O Si O O O O O O O Si Si O O O O Si O O O O O O Si O O Si O Hf O O O O Hf Hf O O Hf O O Hf O O Hf O Hf O O O O O Hf O Hf O O O O O O O Hf O O O Hf Hf Hf O O Hf O Hf Hf O O O Hf Hf Hf O O O O O O Hf Hf Hf O O Hf O O O O O O Hf O P O O O O O P O O O O O O P P O P O O O O Nb O Nb P O O", "tags": "0001011101010110011000000001011011100000001011011100110001011111101111011222212112112211212122221211222212212112211212122211112221121112111112121111111111111111111111111111", "positions_angstrom": [[1.98, 3.914, 7.883], [7.871, 2.614, 8.001], [5.545, 5.747, 6.505], [5.054, 7.997, 10.256], [4.013, 0.08, 5.924], [2.094, 2.195, 11.229], [3.424, 5.255, 10.224], [0.728, 4.455, 12.582], [9.98, 6.447, 5.123], [8.391, 2.456, 13.139], [4.756, 4.007, 8.272], [7.419, 0.495, 11.871], [0.583, 4.335, 8.612], [7.161, 9.543, 9.722], [3.653, 8.383, 10.949], [0.914, 9.46, 8.862], [7.845, 2.907, 6.386], [0.925, 3.294, 11.454], [2.079, 10.455, 9.463], [8.814, 4.104, 5.864], [8.344, 1.584, 5.55], [6.611, 7.559, 8.182], [1.002, 4.284, 5.469], [5.262, 9.753, 6.541], [1.362, 9.98, 6.348], [8.335, 0.04, 6.072], [10.143, 5.045, 5.963], [3.015, 3.218, 13.764], [5.351, 8.254, 5.917], [5.558, 3.71, 12.355], [1.565, 3.974, 13.864], [2.798, 0.661, 8.176], [9.634, 4.708, 12.679], [8.199, 10.303, 10.676], [5.791, 2.211, 12.916], [9.176, 7.733, 5.761], [5.084, 4.227, 6.703], [10.095, 8.07, 7.058], [2.203, 3.553, 6.295], [0.196, 9.522, 7.414], [6.27, 3.27, 6.135], [4.989, 9.603, 8.128], [7.158, 1.383, 13.163], [9.394, 0.018, 7.328], [8.924, 0.967, 9.836], [4.174, 3.898, 9.766], [2.123, 1.965, 5.99], [2.052, 5.976, 10.646], [9.264, 9.207, 11.317], [5.425, 3.7, 10.748], [6.756, 10.362, 6.412], [8.835, 9.25, 5.144], [2.374, 7.531, 10.463], [5.983, 9.307, 12.88], [10.26, 2.956, 8.785], [2.582, 0.539, 6.577], [6.294, 7.138, 6.634], [3.245, 9.845, 10.422], [7.734, 7.048, 5.954], [4.182, 4.191, 13.084], [8.41, 3.431, 10.615], [8.368, 3.792, 12.218], [6.954, 4.548, 12.549], [1.502, 5.813, 12.153], [1.36, 0.943, 10.53], [10.331, 5.324, 7.566], [3.161, 2.684, 10.113], [0.833, 5.375, 9.794], [8.81, 2.493, 9.336], [6.924, 0.622, 14.609], [3.7, 4.014, 5.886], [5.947, 8.702, 9.108], [10.107, 8.795, 15.969], [1.769, 7.762, 22.991], [5.266, 1.079, 24.519], [0.018, 1.393, 22.693], [5.266, 3.886, 24.457], [1.86, 5.329, 20.162], [8.77, 2.512, 22.986], [5.291, 1.569, 18.912], [1.524, 10.417, 20.379], [1.766, 1.08, 24.514], [3.522, 4.207, 20.451], [0.787, 8.274, 13.904], [5.27, 9.139, 24.465], [5.27, 7.763, 22.996], [3.006, 8.48, 18.566], [1.787, 7.886, 20.803], [3.52, 10.428, 24.091], [1.915, 7.748, 16.235], [0.02, 10.43, 24.089], [9.221, 4.065, 16.882], [3.518, 1.394, 22.699], [8.769, 6.327, 24.516], [5.264, 6.326, 24.519], [7.023, 9.171, 22.514], [1.97, 1.369, 19.092], [0.018, 6.646, 22.697], [9.586, 9.921, 17.674], [5.291, 8.398, 20.718], [1.767, 6.326, 24.512], [3.518, 6.646, 22.696], [1.765, 3.886, 24.452], [7.018, 6.647, 22.704], [1.826, 10.011, 15.473], [3.512, 3.916, 22.502], [0.016, 5.175, 24.081], [3.831, 0.632, 19.981], [0.018, 9.166, 22.511], [8.632, 5.214, 20.108], [10.217, 4.118, 20.438], [3.515, 5.176, 24.083], [5.267, 2.512, 22.99], [8.787, 2.816, 20.908], [5.208, 5.252, 20.361], [7.02, 10.429, 24.095], [5.265, 2.721, 20.774], [1.767, 2.511, 22.983], [7.163, 9.162, 20.323], [1.772, 9.137, 24.46], [8.767, 3.888, 24.455], [0.014, 3.917, 22.498], [1.692, 6.86, 18.756], [7.154, 4.389, 16.886], [10.481, 9.085, 20.45], [3.516, 3.084, 18.598], [7.017, 3.92, 22.504], [7.019, 1.397, 22.705], [8.77, 9.138, 24.468], [7.346, 5.586, 15.113], [2.976, 5.679, 17.638], [7.017, 5.177, 24.088], [6.92, 4.188, 20.41], [3.416, 9.254, 20.405], [8.76, 8.022, 20.955], [8.773, 1.08, 24.516], [3.43, 9.368, 16.727], [1.852, 2.712, 20.791], [6.675, 3.322, 18.563], [9.054, 10.195, 19.62], [0.163, 8.257, 18.631], [3.527, 9.17, 22.509], [3.386, 0.611, 17.612], [8.77, 7.766, 22.996], [3.798, 8.121, 12.579], [4.952, 8.546, 13.577], [6.792, 6.305, 17.691], [1.288, 3.841, 16.565], [8.351, 0.653, 16.649], [5.655, 7.098, 14.037], [5.901, 0.949, 16.937], [0.118, 4.168, 17.471], [7.205, 7.983, 15.851], [6.52, 0.392, 19.749], [9.29, 10.31, 13.838], [7.19, 2.734, 15.763], [0.256, 3.162, 18.684], [0.595, 0.545, 17.899], [6.606, 7.763, 17.344], [1.036, 8.71, 15.413], [3.397, 2.907, 15.28], [7.091, 1.241, 16.034], [8.155, 7.476, 13.65], [2.797, 1.989, 12.687], [5.211, 8.298, 17.298], [5.13, 4.437, 16.551], [3.391, 4.049, 16.894], [4.328, 9.066, 14.843], [9.547, 8.797, 13.152], [7.101, 6.972, 14.634], [0.214, 5.576, 18.084], [7.514, 8.618, 18.233]]}, "notes_on_the_results": {"note": "This is one small cell. Its step scatters from cell to cell by 0.6 to 1.2 V, depending on the layer, so only the mean of many is a prediction. A state's shares are as the DFT code divides it among the atoms, and another division would give other shares. In 30 of the 114 cells in the mean, cutting 3 bonds or fewer would part the two films. The other 84 have a mean shift of −0.62 ± 0.10 V."}, "run_times": ["melt and quench of 2 cells with the learned potential PET-MAD, 64 runs (172 atoms): 2,128 to 6,033 s each on 4 vCPUs (AMD EPYC, Intel Xeon).", "r²SCAN relaxation, 127 runs (172 atoms): 105 to 955 s each on 16 vCPUs (AMD EPYC, Intel Xeon).", "HSE06 single point, 3 runs (172 atoms): 422 to 523 s each on 16 vCPUs (AMD EPYC, Intel Xeon)."]}